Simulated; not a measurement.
{"formula": "PdPb2", "space_group": "I4/mcm", "property": "relaxed structure and ground state", "method": {"name": "vdW-DF-cx", "program": "VASP 6.6.1", "in_general": "The crystal is relaxed with density functional theory in VASP, a plane-wave PAW code, using vdW-DF-cx, a nonlocal van der Waals functional, with spin. DFT starts from a learned potential's guess (PET-MAD or PET-OMat) where that lies near the starting structure, and from the starting structure too where the guess goes far. A few collinear magnetic orders are tried wherever a moment survives, and the relaxation keeps the starting symmetry unless such an order lowers it. All this is at 0 K, for perfectly ordered crystals, without zero-point energy, spin–orbit coupling or a Hubbard U. VASP gives the energies, forces and stresses, and our own optimiser moves the atoms and the cell, with the stress corrected for the finite cutoff."}, "structure": {"cell": {"a": 6.905, "c": 5.81}, "sites": [["Pd", "4a", 0, 0, 0.25], ["Pb", "8h", 0.1624, 0.6624, 0]], "relaxed_in": "vdW-DF-cx", "starting_structure": "a measured one from the Crystallography Open Database", "before_relaxation": {"space_group": "I4/mcm", "cell": {"a": 6.865, "c": 5.844}, "sites": [["Pd", "4a", 0, 0, 0.25], ["Pb", "8h", 0.1636, 0.6636, 0]]}}, "values": {"volume_Å3_per_atom": 23.08, "density_g_per_cm3": 12.49, "formation_energy_eV_per_atom": -0.198, "band_gap_eV": 0.0, "magnetic_order": "none"}, "measured": ["Measured at an unlisted temperature: a = 6.865 Å and c = 5.844 Å (Havinga et al., Journal of the Less-Common Metals 27, 169, 1972; COD 1524520). The relaxed volume is 0.6% larger. In the measured cell, the relaxed fractional coordinates put every atom within 0.02 Å of its measured place."], "notes_on_the_results": {"notes": ["Relaxed PdPb₂: space group I4/mcm, 6 atoms in the primitive cell, 23.08 Å³ per atom, 12.49 g/cm³", "Neighbours: Pd has 2 Pd at 2.91 Å and 8 Pb at 2.97 Å. Pb has 4 Pd at 2.97 Å and 11 Pb at 3.17 to 3.67 Å.", "Formation energy: −0.198 eV per atom, from fcc Pd (space group Fm-3m) and fcc Pb (space group Fm-3m).", "Magnetism: no moments. No lower state came from starting with parallel spins.", "Band gap (vdW-DF-cx): none, so it is a metal. The density of states at the Fermi level, averaged over about 0.1 eV, is 0.48 per eV per atom."]}, "run_times": {"this_calculation": ["VASP, vdW-DF-cx single point, 4 runs (6 atoms): from 53 s (32 k-points, spin-polarised, light settings) to 80 s (192 k-points, spin-polarised, light settings) on 16 vCPUs, summing to 4.4 min.", "The learned potential PET-OMat, finite-difference Hessian to precondition DFT's relaxation, 2 runs (6 atoms): 8 to 9 s each on 4 vCPUs (Intel Xeon).", "VASP, vdW-DF-cx relaxation, 2 runs (6 atoms): 2.9 min (7×7×7 k-mesh, 3 steps) and 3.6 min (144 k-points, 5 steps) on 16 vCPUs.", "VASP, vdW-DF-cx single point with band energies (6 atoms, 7×7×7 k-mesh, bands at 84 k-points): 1.8 min on 16 vCPUs (Intel Xeon).", "Together these used 3.4 vCPU-hours."]}}